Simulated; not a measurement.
{"formula": "CaMnSiO4", "space_group": "Pnma", "property": "relaxed structure and formation energy", "method": {"name": "r²SCAN+U (U = 1.7 eV on Mn)", "program": "dft", "known_error": "On oxides and halides with a U in our tests, it missed measured formation enthalpies by 0.03 eV per atom and volumes by 1% on average. Its competing phases and elements may have used any of our builds. Put on one zero, their energies agreed within 0.13 meV per atom in nine of ten, but about one magnetic run in fifty ended in another state."}, "notes": ["A learned potential took the relaxation's first steps, and DFT finished it. No distortion of lower symmetry was looked for, except any that an order of spins or orbitals brings, so the crystal may be unstable against one.", "The hull is built from a list of measured and predicted phases of these elements, in the same method. Most of those were relaxed by a learned potential and then loosely by DFT, which in a few left the potential's cell as it was.", "The energies of the metals with a U, and of O₂, F₂ and Cl₂, each have a shift that is fitted to measured formation enthalpies.", "A label such as O1 counts that element's sites, in the structure's order.", "The formation energy is relative to fcc Ca, Mn's fitted energy, diamond Si and O₂'s fitted energy.", "Our list of phases has no other structure of this formula, so none was compared.", "The relaxed crystal is itself among the listed phases, one from the Materials Project.", "In our tests on oxides of divalent Mn or Ni, the gap in r²SCAN with a U was mostly too narrow, by up to 1.8 eV.", "r²SCAN+U can choose the wrong magnetic order, or give one to a crystal that really has none."], "caution": "Some of these results are doubtful; see the notes after them.", "structure": {"cell": {"a": 11.163, "b": 6.514, "c": 4.927}, "sites": [["Ca", "4c", 0.2222, 0.25, 0.4815], ["Mn", "4a", 0, 0, 0], ["Si", "4c", 0.4125, 0.25, 0.9173], ["O", "4c", 0.0466, 0.25, 0.7274], ["O", "4c", 0.4159, 0.25, 0.2467], ["O", "8d", 0.1538, 0.5492, 0.2836]], "relaxed_in": "r²SCAN+U (U = 1.7 eV on Mn)", "before_relaxation": {"source": "a calculated one from the Materials Project", "space_group": "Pnma", "cell": {"a": 11.248, "b": 6.595, "c": 4.995}, "sites": [["Ca", "4c", 0.2231, 0.25, 0.4776], ["Mn", "4a", 0, 0, 0], ["Si", "4c", 0.4147, 0.25, 0.9148], ["O", "4c", 0.0499, 0.25, 0.7301], ["O", "4c", 0.4178, 0.25, 0.2417], ["O", "8d", 0.1523, 0.5497, 0.2807]]}}, "values": {"formation_energy_eV_per_atom": -2.989, "energy_above_hull_meV_per_atom": 0, "band_gap_eV": 3.25, "gap_is_direct": false, "least_direct_gap_eV": 3.28, "density_g_per_cm3": 3.47, "volume_Å3_per_atom": 12.8, "magnetic_order": "antiferromagnetic", "kind_of_order_is_decided_in_this_method": true, "net_moment_μB_per_formula_unit": 0.0, "dimensions_of_bonding": 3, "is_polar": false, "nearest_neighbours_Å": {"Si–O": 1.62, "Mn–O": 2.17, "Ca–O": 2.3}, "neighbours": {"Ca": "6 O at 2.30 to 2.45 Å [CaO₆ octahedron, angles 66 to 115°]", "Mn": "6 O (2 at 2.17, 2 at 2.24 and 2 at 2.26 Å) [MnO₆ octahedron, angles 72 to 108°]", "Si": "4 O (1 at 1.62, 2 at 1.64 and 1 at 1.66 Å) [SiO₄ tetrahedron, angles 104 to 114°]", "O1": "1 Si at 1.66 Å, 2 Mn at 2.17 Å and 1 Ca at 2.30 Å", "O2": "1 Si at 1.62 Å, 2 Mn at 2.26 Å and 1 Ca at 2.45 Å", "O3": "1 Si at 1.64 Å, 1 Mn at 2.24 Å and 2 Ca at 2.31 and 2.42 Å"}, "shortest_distances_of_other_pairs_Å": {"Mn–Si": 2.8, "Ca–Si": 3.02, "Mn–Mn": 3.26, "Ca–Mn": 3.5, "Si–Si": 3.88}, "lowest_mixture_of_other_formulas": [{"formula": "Ca2SiO4", "space_group": "Pnma", "share_of_atoms": 0.5, "formation_energy_eV_per_atom": -3.412, "structure_is_from": "the Materials Project"}, {"formula": "Mn2SiO4", "space_group": "Pnma", "share_of_atoms": 0.5, "formation_energy_eV_per_atom": -2.529, "structure_is_from": "the Materials Project"}], "energy_above_that_mixture_meV_per_atom": -19}, "measured": ["Measured: density 3.441 g/cm³ (glaucochroite, X-ray).", "Measured: density 3.48 g/cm³ (glaucochroite)."], "notes_on_the_results": {"notes": ["Through its 6 O, Ca shares edges with 2 Mn and 1 Si, and corners with 4 Ca (Ca–O–Ca 122°), 4 Mn and 4 Si. Through its 6 O, Mn shares edges with 2 Ca, 2 Mn and 2 Si, and corners with 4 Ca and 2 Si. Through its 4 O, Si shares edges with 1 Ca and 2 Mn, and corners with 4 Ca and 2 Mn.", "In rougher runs, whose k-points may differ, another magnetic order lies only 1.9 meV per Mn above the one that is given, and has a gap in r²SCAN+U that is about 0.3 eV narrower.", "Occupations of the d shells' natural orbitals, out of 1 for each spin, with U = 1.7 eV on Mn: Mn, majority 1.00 × 3, 0.99 × 2 and minority 0.10, 0.08, 0.03, 0.02 × 2.", "The band gap is indirect, from the zone-boundary point k = (0, 0.5, 0.5) to Γ. The least direct gap lies at Γ. Here k is in the reciprocal axes of the conventional cell."]}, "run_times": {"relaxation_and_ground_state": ["The learned potential PET-OMat, first guess at the structure, which DFT may not use (28 atoms): 11 s on 4 vCPUs (AMD EPYC).", "r²SCAN+U single point, 8 runs (28 atoms, spin-polarised): from 16 s (16 k-points, light settings) to 32 s (24 k-points) on 4 vCPUs (AMD EPYC), summing to 3.3 min.", "r²SCAN+U single point, 14 runs (spin-polarised): from 10 s (28 atoms, 16 k-points, light settings) to 35 s (28 atoms, 120 k-points) on 16 vCPUs (AMD EPYC), summing to 4.7 min.", "r²SCAN+U relaxation (28 atoms, 24 k-points, spin-polarised, 4 steps): 16 s on 16 vCPUs (AMD EPYC).", "r²SCAN+U single point with band energies, 2 runs (28 atoms, 120 k-points, spin-polarised): 42 s (bands at 20 k-points) and 65 s (bands at 89 k-points) on 16 vCPUs (AMD EPYC).", "Together these used 2.0 vCPU-hours."]}}